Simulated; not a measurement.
{"formula": "RbZnBe3F9", "space_group": "P-6c2", "property": "vacancy", "of": {"defect": "Be vacancy", "charge": 0}, "method": {"name": "r²SCAN supercell, relaxed in a fixed cell", "program": "dft", "known_error": "In 25 pure metals the vacancy's energy was 0.3 eV from the measured one on average and up to 1.1 eV off, and five vacancies other than O's in compounds with a gap were 0.2 to 1.1 eV too low; no alloy or metallic compound was checked, and of magnetic compounds only two oxides, whose O vacancies were 0.3 and 0.9 eV too high."}, "notes": ["It is in a supercell of 84 atoms that repeats every 11.6 Å.", "In the compound the chemical potential of Be is at most its element's, and wherever it is lower, the vacancy costs less by as much.", "Only the neutral defect was calculated, though in a crystal with a gap a charged one may cost less.", "The remaining notes are on the crystal's structure and ground state.", "The gap of a halide in r²SCAN is typically 25 to 35% too narrow, by our tests."], "caution": "Some of these results are doubtful; see the notes after them.", "values": {"formation_energy_with_its_atom_put_in_its_element_eV": 12.08, "element_as": "hcp Be (space group P6_3/mmc)", "change_of_net_moment_muB": 0.0}, "structure": {"cell": {"a": 6.675, "c": 9.674}, "sites": [["Rb", "2a", 0, 0, 0], ["Zn", "2c", "1/3", "2/3", 0], ["Be", "6k", 0.4561, 0.0559, 0.25], ["F", "6k", 0.4249, 0.2766, 0.25], ["F", "12l", 0.0817, 0.4213, 0.1192]], "relaxed_in": "r²SCAN", "starting_structure": "a calculated one from the Materials Project"}, "ground_state": {"method": "r²SCAN", "program": "dft", "energy_above_hull_meV_per_atom": 0, "magnetic_order": "none"}, "notes_on_the_results": {"notes": ["With no atom moved, it would take 13.43 eV in a run without spin, and perhaps far less with spin.", "Relaxing moves the nearest atoms: 4 F by between 0.43 Å inwards and 0.70 Å outwards. That counts only the distance from the site, and the whole move is up to 1.30 Å. The distances that shorten by 0.4 Å or more, to under 3.6 Å, are 3 F–Rb from 3.47 to 2.81 Å, 1 F–Rb from 3.47 to 2.93 Å, 1 F–F from 2.53 to 1.40 Å, 1 F–Rb from 4.50 to 3.59 Å, 1 F–Zn from 4.04 to 3.06 Å, 1 Be–F from 3.38 to 2.88 Å and 10 more, which may include new bonds. One further F atom moves by 0.7 Å.", "The crystal's gap in r²SCAN is 7.03 eV, and the vacancy leaves 4.0 electrons in it, about 0.4 eV above the valence band, and 2.0 empty states in it, about 2.6 eV above the valence band. Further filled levels lie up to about 0.2 eV above the valence band.", "Many real oxides, nitrides and halides trap a hole on one or two anions beside a cation's vacancy, and a functional without exact exchange tends to spread it. So such a vacancy's empty levels may lie much deeper in the gap, and nothing here shows that it is a shallow acceptor.", "A learned potential (PET-OMat) gave DFT its first guess, and found no other low minimum by pushing the atoms around this vacancy. From the undistorted crystal, DFT reached the same energy. Four further starting structures for DFT had a new bond between two of the vacancy's anions. Those gave no clearly lower form."]}, "run_times": {"this_property": ["The learned potential PET-OMat, relaxations of a supercell with a vacancy (83 atoms, 1 defect position): 2.3 min on 16 vCPUs (AMD EPYC).", "r²SCAN relaxation in a fixed cell, 7 runs (9 k-points): from 34 s (84 atoms, 6 steps) to 2.5 min (83 atoms, 25 steps) on 16 vCPUs (AMD EPYC), summing to 12 min.", "r²SCAN single point, 14 runs (83 atoms): from 30 s (9 k-points) to 46 s (9 k-points, spin-polarised) on 16 vCPUs (AMD EPYC), summing to 8.7 min.", "r²SCAN single point, 2 runs (28 atoms): 12 s (3×3×3 k-mesh) and 14 s (48 k-points) on 4 vCPUs (AMD EPYC).", "Together these used 6.2 vCPU-hours.", "Its runs, timed or not, include those on the perfect crystal, but not any shared ones behind its element's energy."]}}